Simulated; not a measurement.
{"formula": "SrSb2O6", "space_group": "P-31m", "property": "effective masses", "method": {"name": "r²SCAN without spin–orbit coupling or phonons, as the bare bands' conductivity masses, averaged over each edge's carriers at 300 K", "program": "The DFT code and BoltzTraP2 26.3.1"}, "notes": ["A carrier's mass is the harmonic mean over directions.", "The distance to the next band is the least at one k-point, among the states within 0.1 eV of the edge.", "Coordinates of k are in the reciprocal axes of the conventional cell.", "The remaining notes are on the crystal's structure and ground state.", "The gap in r²SCAN is typically 20 to 30% too narrow, by our tests."], "caution": "Some of these results are doubtful; see the notes after them.", "structure": {"cell": {"a": 5.291, "c": 5.397}, "sites": [["Sr", "1a", 0, 0, 0], ["Sb", "2d", "1/3", "2/3", 0.5], ["O", "6k", 0.3771, 0, 0.295]], "relaxed_in": "r²SCAN", "starting_structure": "a measured one from the Crystallography Open Database"}, "values": {"electron_mass_mₑ": 0.43, "electron_masses_by_direction_mₑ": {"in the ab plane": 0.38, "along c": 0.57}, "electron_density_of_states_mass_mₑ": 0.43, "effective_density_of_conduction_states_at_300_K_per_cm3": 7e+18, "conduction_bottom_at": "Γ", "distance_to_the_next_conduction_band_eV": 2.89, "hole_mass_mₑ": 5.3, "hole_masses_by_direction_mₑ": {"in the ab plane": 8.2, "along c": 3.1}, "hole_density_of_states_mass_mₑ": 8.5, "effective_density_of_valence_states_at_300_K_per_cm3": 6.2e+20, "valence_top_at": "near k = (0.34, 0.32, 0.23)", "distance_to_the_next_valence_band_eV": 0.09}, "ground_state": {"method": "r²SCAN", "program": "dft", "energy_above_hull_meV_per_atom": 0, "magnetic_order": "none"}, "notes_on_the_results": {"on_the_method": {"known_error": "We have no test on bands as narrow as its holes', whose masses depend strongly on the functional, and whose real carriers often hop as small polarons, while in our tests the electrons' masses of 12 semiconductors were 8% off HSE06's."}}, "run_times": {"this_property": ["r²SCAN single point with band energies, 3 runs (9 atoms, 81 k-points): from 3 s (bands at 1 k-point) to 7 s (bands at 65 k-points) on 4 vCPUs (AMD EPYC), summing to 15 s.", "r²SCAN single point with band energies, 3 runs (9 atoms, 81 k-points): from 6 s to 10 s (both of those: bands at 320 k-points) on 16 vCPUs, summing to 25 s.", "BoltzTraP2, band interpolation and Boltzmann transport (9 atoms, 6 bands, 353 irreducible k-points): 7 s on 4 vCPUs (AMD EPYC).", "Together these used 8.1 vCPU-minutes."]}}